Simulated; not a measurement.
{"formula": "Sb2Te5", "space_group": "C2/m", "property": "Seebeck coefficient against doping and temperature", "of": {"carriers": "holes"}, "method": {"name": "Boltzmann equation at a constant relaxation time, on r²SCAN's bands with spin–orbit coupling and without rVV10", "program": "The DFT code and BoltzTraP2 26.3.1", "known_error": "In our tests on 18 doped crystals with gaps under 1 eV in r²SCAN, it missed 76 measured coefficients by 24 μV/K in the median, and nine in ten by under 100. Our checks add no k-points between the lines that a note describes, so a value can occasionally be off by several times what they show, above all where many bands cross near an edge, as in a supercell."}, "notes": ["The undoped values hang on the gap, and the coefficient above all on the assumption that electrons and holes have the same relaxation time. At 300 K they hold only for a perfect crystal, since a real one's defects can outnumber so few carriers.", "Each mass is that of one parabolic band with as many holes and the same conductivity or Seebeck coefficient. Those are of the holes alone, and count the undoped crystal's own among them.", "While one sign of carrier conducts, the coefficient depends on how the relaxation time changes with energy, and not on its length. The second set of values has scattering in proportion to the density of states, which in doped crystals missed measurements by more, nearly always falling short, and sometimes had the wrong sign.", "The highest power factor is sought among the dopings of 10¹⁷ to 10²¹ per cm³ that give the coefficient the carriers' own sign, and leave the Fermi level within 0.5 eV of the gap.", "Doping only moves the Fermi level in the static crystal's bands, which is crude at 10²¹ per cm³. Phonon drag and polarons are left out, and whether the crystal can be so doped or so heated isn't calculated.", "The remaining notes are on the crystal's structure and ground state.", "Without spin–orbit coupling, a narrow gap in r²SCAN+rVV10 of a compound of Sb, Te, Hg or Tl can be too wide as well as too narrow.", "With spin–orbit coupling a gap in r²SCAN+rVV10 is usually too narrow, so it needn't be nearer the real one than the gap without."], "caution": "Some of these results are doubtful; see the notes after them.", "structure": {"cell": {"a": 15.301, "b": 4.145, "c": 9.238, "beta": 110.61}, "sites": [["Sb", "4i", 0.3756, 0, 0.6731], ["Te", "2a", 0, 0, 0], ["Te", "4i", 0.1339, 0, 0.5429], ["Te", "4i", 0.4239, 0, 0.1633]], "relaxed_in": "r²SCAN+rVV10", "starting_structure": "a calculated one from the Open Quantum Materials Database"}, "values": {"net_doping_per_cm3": [1e+18, 1e+19, 1e+20, 1e+21], "seebeck_coefficient_microvolt_per_K": {"300 K": [421, 233, 86, 23], "600 K": [14, 298, 156, 44], "900 K": [-82, 67, 198, 70]}, "seebeck_coefficient_with_scattering_by_density_of_states_microvolt_per_K": {"300 K": [356, 170, 43, 6], "600 K": [-133, 202, 92, 1], "900 K": [-134, -47, 118, 6]}, "seebeck_coefficient_by_axis_microvolt_per_K": {"best conducting": {"300 K": [414, 242, 93, 29], "600 K": [-16, 305, 167, 51], "900 K": [-88, 64, 210, 74]}, "second": {"300 K": [430, 224, 80, 11], "600 K": [73, 295, 143, 26], "900 K": [-56, 96, 182, 47]}, "third": {"300 K": [412, 222, 72, 20], "600 K": [-88, 247, 137, 82], "900 K": [-167, -70, 185, 170]}}, "conductivity_over_relaxation_time_1e18_per_ohm_m_s": {"300 K": [0.09, 0.86, 6.6, 37], "600 K": [0.26, 0.71, 5.8, 34], "900 K": [1.3, 1.3, 5.1, 31]}, "conductivity_over_relaxation_time_by_axis_1e18_per_ohm_m_s": {"best conducting": {"300 K": [0.13, 1.2, 10, 74], "600 K": [0.44, 1.1, 9.5, 68], "900 K": [2.2, 2.2, 8.7, 61]}, "second": {"300 K": [0.13, 1.2, 8.6, 34], "600 K": [0.3, 0.93, 7.3, 32], "900 K": [1.4, 1.5, 6.1, 29]}, "third": {"300 K": [0.014, 0.13, 0.88, 3.4], "600 K": [0.051, 0.1, 0.73, 3.4], "900 K": [0.27, 0.24, 0.64, 4.1]}}, "undoped_seebeck_coefficient_microvolt_per_K": {"300 K": -171, "600 K": -115, "900 K": -99}, "undoped_seebeck_coefficient_with_scattering_by_density_of_states_microvolt_per_K": {"300 K": -355, "600 K": -207, "900 K": -141}, "undoped_seebeck_coefficient_by_axis_microvolt_per_K": {"best conducting": {"300 K": -234, "600 K": -143, "900 K": -105}, "second": {"300 K": -85, "600 K": -63, "900 K": -74}, "third": {"300 K": -180, "600 K": -161, "900 K": -176}}, "undoped_conductivity_over_relaxation_time_1e18_per_ohm_m_s": {"300 K": 0.0053, "600 K": 0.28, "900 K": 1.3}, "undoped_conductivity_over_relaxation_time_by_axis_1e18_per_ohm_m_s": {"best conducting": {"300 K": 0.0085, "600 K": 0.47, "900 K": 2.3}, "second": {"300 K": 0.0064, "600 K": 0.31, "900 K": 1.4}, "third": {"300 K": 0.001, "600 K": 0.056, "900 K": 0.28}}, "undoped_carriers_of_each_sign_per_cm3": {"300 K": 2.1e+16, "600 K": 1.4e+18, "900 K": 8.4e+18}, "fermi_level_below_the_valence_band_top_eV": {"300 K": [-0.06, 0.0, 0.11, 0.37], "600 K": [-0.16, -0.07, 0.08, 0.36], "900 K": [-0.18, -0.14, 0.03, 0.34]}, "conductivity_mass_in_electron_masses": {"300 K": [0.31, 0.33, 0.43, 0.76], "600 K": [0.41, 0.42, 0.48, 0.82], "900 K": [0.51, 0.51, 0.56, 0.9]}, "seebeck_mass_in_electron_masses": {"300 K": [0.58, 0.59, 0.65, 0.78], "600 K": [0.65, 0.65, 0.7, 0.74], "900 K": [0.71, 0.71, 0.74, 0.8]}, "highest_power_factor_over_relaxation_time_1e10_W_per_m_K2_s": {"300 K": 5.6, "600 K": 14, "900 K": 23}, "doping_at_that_power_factor_per_cm3": {"300 K": 3e+19, "600 K": 1e+20, "900 K": 3e+20}, "seebeck_coefficient_at_that_power_factor_microvolt_per_K": {"300 K": 145, "600 K": 144, "900 K": 143}, "gap_of_these_bands_eV": 0.31}, "ground_state": {"method": "r²SCAN+rVV10", "program": "dft", "energy_above_hull_meV_per_atom": 109, "magnetic_order": "none"}, "notes_on_the_results": {"notes": ["The undoped crystal's own electrons and holes change the coefficient by 10 μV/K or more up to 10¹⁹ per cm³ at 600 K and up to 10¹⁹ at 900 K, and the second set's often at heavier doping and lower temperature too. Those values, of which some even have their sign reversed, hang on the gap, and on giving electrons and holes the same relaxation time. r²SCAN usually makes a gap too narrow. HSE06 gives these bands a gap of 0.49 eV.", "The bands have a gap of 0.31 eV, against a gap of 0.43 eV without spin–orbit coupling.", "Within 0.3 eV of their top, the valence bands have maxima at a point near k = (0.19, 0, −0.4) (2 valleys). Here k is in the reciprocal axes of the conventional cell. Valleys with a barrier of under 15 meV between them count as one. Where two bands cross, the interpolation can make the crossing look like a valley.", "The sums count the calculated bands' states within 1.2 eV of the band edges, with BoltzTraP2's limit on the Fermi function's argument (fd._FD_XMAX) set to 60. For the second set, our script finds the mean squared velocity at each energy in bins of 0.005 meV, on up to eight randomly shifted k-meshes.", "BoltzTraP2 interpolated the bands from 1,986 k-points that symmetry leaves distinct, and misses further points near the edges by about 1 meV. The crystal's lattice planes lie up to 8.6 Å apart, so each k-point near a band edge was put on a line of 12 across the zone, at right angles to those planes. As a check, the sums were repeated with lines of half as many, and with a Fourier series that is smoother from one line to the next, each time with other random shifts. That changes the given tables of Seebeck coefficients and conductivities by 3% or less, with a coefficient's size taken as at least 86 μV/K and at most 500.", "The values without an axis are for grains of all orientations side by side. In so low a symmetry the axes are the conductivity's principal ones, which are found anew at each doping and temperature. It can conduct under 5% as well along the third as it does at best, so the coefficient there is of little use, and a few carriers of the other sign can set it."]}, "run_times": {"this_property": ["r²SCAN single point, 2 runs (7 atoms): 6 s (36 k-points) and 14 s (144 k-points) on 4 vCPUs (AMD EPYC).", "r²SCAN single point with band energies (7 atoms, 96 k-points, bands at 158 k-points): 12 s on 16 vCPUs (AMD EPYC).", "r²SCAN single point with band energies, 3 runs (7 atoms, 96 k-points): from 16 s (bands at 40 k-points) to 18 s (bands at 20 k-points) on 4 vCPUs (AMD EPYC), summing to 51 s.", "r²SCAN+SOC single point with band energies, 4 runs (7 atoms, 80 k-points): from 18 s (bands at 43 k-points) to 64 s (bands at 236 k-points) on 16 vCPUs (AMD EPYC), summing to 3.0 min.", "r²SCAN+SOC single point with band energies, 6 runs (7 atoms, 80 k-points): from 48 s to 1.9 min (both of those: bands at 234 k-points) on 16 vCPUs (Intel Xeon), summing to 7.9 min.", "BoltzTraP2, band interpolation and Boltzmann transport, 3 runs (7 atoms, 9 bands): from 37 s to 95 s (both of those: 1,986 irreducible k-points) on 4 vCPUs (AMD EPYC), summing to 3.4 min.", "BoltzTraP2, band interpolation and search for valleys (7 atoms, 9 bands, 589 irreducible k-points): 25 s on 4 vCPUs (Intel Xeon).", "Together these used 3.3 vCPU-hours."]}}